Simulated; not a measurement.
{"formula": "Ca2MoF8", "space_group": "C2/m", "property": "relaxed structure and formation energy", "method": {"name": "r²SCAN+U (U = 2.7 eV on Mo)", "program": "dft", "known_error": "On oxides and halides with a U in our tests, it missed measured formation enthalpies by 0.03 eV per atom and volumes by 1% on average. Its competing phases and elements may have used any of our builds. Put on one zero, their energies agreed within 0.13 meV per atom in nine of ten, but about one magnetic run in fifty ended in another state."}, "notes": ["A learned potential took the relaxation's first steps, and DFT finished it. No distortion of lower symmetry was looked for, except any that an order of spins or orbitals brings, so the crystal may be unstable against one.", "The hull is built from a list of measured and predicted phases of these elements, in the same method. Most of those were relaxed by a learned potential and then loosely by DFT, which in a few left the potential's cell as it was.", "The energies of the metals with a U, and of O₂, F₂ and Cl₂, each have a shift that is fitted to measured formation enthalpies.", "In our tests on fluorides of Cr and Co, the method favoured the metal's higher valence by about 0.2 eV per metal atom, which bears on the energy above the hull.", "A label such as F1 counts that element's sites, in the structure's order.", "The formation energy is relative to fcc Ca, Mo's fitted energy and F₂'s fitted energy.", "Our list of phases has no other structure of this formula, so none was compared.", "The gap in r²SCAN+U may be too narrow, but a U on Mo or W can also open a gap in a crystal that is really a metal.", "r²SCAN+U can choose the wrong magnetic order, or give one to a crystal that really has none."], "caution": "Some of these results are doubtful; see the notes after them.", "structure": {"cell": {"a": 11.343, "b": 3.664, "c": 8.031, "beta": 105.85}, "sites": [["Ca", "4i", 0.2368, 0, 0.6888], ["Mo", "2a", 0, 0, 0], ["F", "4i", 0.0812, 0, 0.8103], ["F", "4i", 0.184, 0, 0.1275], ["F", "4i", 0.329, 0, 0.4687], ["F", "4i", 0.4497, 0, 0.8579]], "relaxed_in": "r²SCAN+U (U = 2.7 eV on Mo)", "before_relaxation": {"source": "a calculated one from the Alexandria database", "space_group": "C2/m", "cell": {"a": 11.575, "b": 3.735, "c": 8.101, "beta": 105.33}, "sites": [["Ca", "4i", 0.2377, 0, 0.6886], ["Mo", "2a", 0, 0, 0], ["F", "4i", 0.083, 0, 0.8096], ["F", "4i", 0.1824, 0, 0.1306], ["F", "4i", 0.3269, 0, 0.4659], ["F", "4i", 0.4503, 0, 0.857]]}}, "values": {"formation_energy_eV_per_atom": -3.498, "energy_above_hull_meV_per_atom": 71, "band_gap_eV": 2.85, "gap_is_direct": false, "least_direct_gap_eV": 2.97, "density_g_per_cm3": 3.39, "volume_Å3_per_atom": 14.6, "magnetic_order": "ferromagnetic", "kind_of_order_is_decided_in_this_method": false, "net_moment_μB_per_formula_unit": 2.0, "dimensions_of_bonding": 3, "is_polar": false, "nearest_neighbours_Å": {"Mo–F": 1.98, "Ca–F": 2.24}, "neighbours": {"Ca": "7 F at 2.24 to 2.43 Å", "Mo": "8 F (2 at 1.98, 2 at 2.06 and 4 at 2.15 Å) [MoF₈ cube]", "F1": "1 Mo at 1.98 Å and 1 Ca at 2.24 Å", "F2": "1 Mo at 2.06 Å and 2 Ca at 2.37 Å", "F3": "3 Ca (2 at 2.24 and 1 at 2.29 Å)", "F4": "2 Mo at 2.15 Å (117° apart) and 1 Ca at 2.43 Å"}, "shortest_distances_of_other_pairs_Å": {"Ca–Ca": 3.62, "Mo–Mo": 3.66, "Ca–Mo": 3.8}, "lowest_mixture_of_other_formulas": [{"formula": "CaMoF6", "space_group": "R-3", "share_of_atoms": 0.727, "formation_energy_eV_per_atom": -3.311, "structure_is_from": "the Materials Project"}, {"formula": "CaF2", "space_group": "Fm-3m", "share_of_atoms": 0.273, "formation_energy_eV_per_atom": -4.259, "structure_is_from": "the Materials Project"}], "energy_above_that_mixture_meV_per_atom": 71}, "notes_on_the_results": {"notes": ["Through its 7 F, Ca shares edges with 4 Ca and 2 Mo, and a corner with 1 Mo. Through its 8 F, Mo shares edges with 4 Ca and 2 Mo, and corners with 2 Ca.", "The magnetic order is undecided, since the lowest states are too close to rank with confidence.", "The gap depends on the order: in r²SCAN+U and on the same k-points, another state, with opposed spins and no net moment, has a gap that is 0.07 eV wider.", "Occupations of the d shells' natural orbitals, out of 1 for each spin, with U = 2.7 eV on Mo: Mo, majority 0.98, 0.97, 0.30, 0.27, 0.24 and minority 0.27, 0.23, 0.21, 0.12 × 2.", "The electrons with a U may settle in several states, and this is the lowest that a search found in this cell.", "The band gap is indirect, from the zone-boundary point k = (1, 0, 0) to the zone-boundary point k = (0.5, 0.5, 0). Both edges of the gap belong to the majority spin. The least direct gap within one spin lies at the zone-boundary point k = (0.5, 0.5, 0). Here k is in the reciprocal axes of the conventional cell.", "A U works against bonds between atoms of Mo or W, and favours moments in their place. In our tests the U stretched the Mo–Mo pairs of four halides 0.6 to 0.7 Å beyond their measured lengths, which r²SCAN alone missed by 0.2 to 0.3. It stretched two other crystals' by 0.2, and left several as they were. In this crystal, atoms of Mo or W have moments, and their polyhedra share edges or faces. Not all such neighbours really bond. But if these do, their moments, their couplings and the gap may be false, and a form with shorter bonds may be more stable."]}, "run_times": {"relaxation_and_ground_state": ["The learned potential PET-MAD, first guess at the structure, which DFT may not use (11 atoms): 16 s on 4 vCPUs (AMD EPYC).", "r²SCAN+U single point, 11 runs (11 atoms, spin-polarised): from 8 s (30 k-points, light settings) to 17 s (144 k-points, light settings) on 4 vCPUs (AMD EPYC), summing to 2.5 min.", "r²SCAN+U single point, 9 runs (spin-polarised): from 8 s (22 atoms, 40 k-points, light settings) to 30 s (44 atoms, 36 k-points, light settings) on 16 vCPUs (AMD EPYC), summing to 2.3 min.", "r²SCAN+U search for the lowest filling of the orbitals, 2 runs (11 atoms, 16 k-points, spin-polarised, light settings): 7 to 16 s each on 4 vCPUs (AMD EPYC).", "r²SCAN+U relaxation (11 atoms, 60 k-points, spin-polarised, 7 steps): 12 s on 16 vCPUs (AMD EPYC).", "r²SCAN+U single point (11 atoms, 81 k-points, light settings): 8 s on 4 vCPUs (AMD EPYC).", "r²SCAN+U single point with band energies, 2 runs (11 atoms, 240 k-points, spin-polarised): 16 s (bands at 41 k-points) and 19 s (bands at 133 k-points) on 16 vCPUs (AMD EPYC).", "Together these used 63 vCPU-minutes."]}}